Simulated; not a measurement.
{"material": "amorphous SiO₂/largely crystalline HfO₂ with an oxide layer of 75% Tc and 25% Nb", "family": "dipole layers between amorphous silica and largely crystalline hafnia", "design": {"dopant": "Nb", "codopant": "Tc", "share": 75}, "added_cations_1e14_per_cm2": {"Nb": 1.81, "Tc": 5.44}, "method": "Learned potentials made this structure. NEP89 quenched the two films, and PET-MAD relaxed them, and then, with every mass set to 25 u, melted the middle of the stack at 5000 K, held it at 3200 K for 4.5 ps, cooled it to 1400 K in 9 ps and then to 100 K, and relaxed it. r²SCAN at 500 eV (PAW, Γ point, dipole correction) then relaxed it for up to 12 steps, towards 0.12 eV/Å. Atoms tagged 0 stayed where the potentials put them, and those tagged 2 moved as one body. The undoped stacks' and crystalline oxides' values were calculated beforehand in the DFT code, with the same PAW files. A threshold shift is the vacuum step of a blank, which is the same stack with a layer of HfO₂, less this stack's. In trials with Tc alone, no chain of bonds joined the silica to the hafnia in 8 of 11 cells. The shift of such a cell is that of two separate faces with the oxide between them, and not of a bonded gate stack.", "check_against_measurements": "This method missed its check: for six elements, differences between mean shifts were 0.32 V off, where 0.25 was allowed and predicting no change gives 0.44. That supports a large change's direction, and not its size. The other quantities are unchecked. No measured shift was compared for Nb. No measured shift was compared for Tc.", "limits": "There is no silicon channel, gate metal or fixed charge, and the layer was put at the interface by hand. The potentials have no explicit long-range electrostatics. PET-MAD's energies favour large dipoles more than r²SCAN's do, so it probably exaggerates differences between layers. The slab's free faces can set its gap. The melt's height is fixed by an assumed volume for each oxide, which the added thickness mostly repeats.", "note": "This is one small glass. Its step scatters from glass to glass by 0.6 to 1.2 V, depending on the layer, so only the mean of many is a prediction. A state's shares are as the DFT code divides it among the atoms, and another division would give other shares.", "zero_of_the_shifts": "The blank only adds HfO₂ to HfO₂, which should shift nothing, yet its vacuum step lies 0.26 ± 0.05 V from that of the stack with no layer, for an unknown cause. So the zero of these shifts is unsure by about that much, and those from the blank were mostly more negative than the measured ones.", "r2SCAN": {"vacuum_step_hafnia_less_silica_eV": -2.015, "slab_gap_eV": 2.143, "highest_filled_state_shares": {"O": 0.93, "Si": 0.0, "Hf": 0.06, "Tc": 0.0, "Nb": 0.0}, "lowest_empty_state_shares": {"O": 0.48, "Si": 0.0, "Hf": 0.03, "Tc": 0.49, "Nb": 0.0}, "threshold_shift_V": 1.219, "largest_force_left_eV_per_angstrom": 0.161, "dopants": {"Nb": {"effective_coordination_number": 5.09, "oxygen_bond_angstrom": 1.949, "share_of_its_oxygens_on_Si": 0.2, "share_of_its_oxygens_on_Hf": 0.7}, "Tc": {"effective_coordination_number": 3.87, "oxygen_bond_angstrom": 1.715, "share_of_its_oxygens_on_Si": 0.08, "share_of_its_oxygens_on_Hf": 0.33}}, "Si_O_Si_bridges": 46, "oxygens_on_one_Si": 4, "O_O_bonds": 0}, "structure_from_the_learned_potentials": {"cell_angstrom": [10.5, 10.5, 32.0], "elements": "O Si O O Si O O O Si O O O Si Si O O Si O O Si Si Si O O O O O O O Si Si O O Si O Si Si O Si O O O O O O O Si O O Si O Si O Si O Si O O O Si O O O Si O O Si Si O O O O O O Hf O O Hf O Hf O Hf O O Hf O O O O O O Hf O O Hf Hf O O Hf O Hf O O O O O O Hf Hf Hf O Hf O Hf Hf O Hf O O O O Hf O O O Hf Hf O O Hf O O O Hf O O Hf O O O Hf O O O O Tc O O O O O O O O O O O O Nb O O O O O O Tc Nb O O Tc O Tc Tc O O Tc O O", "tags": "1110100111100111100000000110110111001101000010001111101001101001000010112221222212112121221121211111221121111122211211221122122112221211122212211111111111111111111111111111111111", "positions_angstrom": [[2.941, 7.518, 12.63], [8.911, 10.116, 11.93], [6.006, 6.219, 9.28], [5.727, 4.44, 7.492], [7.223, 6.029, 14.676], [9.86, 3.636, 6.092], [4.069, 10.345, 7.83], [8.087, 7.586, 10.776], [0.568, 1.846, 12.006], [6.696, 3.749, 9.717], [7.893, 6.533, 13.312], [3.89, 1.062, 5.488], [5.192, 7.603, 6.276], [6.168, 0.91, 11.192], [0.848, 4.936, 10.216], [3.248, 5.699, 9.254], [1.669, 6.086, 9.423], [2.062, 2.992, 5.841], [9.553, 6.292, 6.25], [6.739, 4.906, 8.649], [4.602, 10.347, 6.285], [10.162, 10.208, 6.718], [0.714, 2.523, 8.028], [4.682, 3.587, 5.404], [3.867, 2.398, 7.747], [9.187, 8.763, 12.812], [2.091, 1.445, 12.465], [0.279, 1.008, 5.92], [8.845, 2.175, 9.399], [8.542, 8.647, 9.576], [3.622, 2.554, 6.127], [1.636, 7.469, 10.3], [4.748, 0.733, 11.995], [8.82, 7.271, 12.226], [6.201, 0.14, 6.453], [4.479, 6.776, 9.12], [2.85, 8.15, 11.128], [0.626, 1.597, 10.417], [4.22, 1.172, 8.772], [3.169, 1.316, 9.982], [7.399, 4.626, 5.516], [4.439, 8.884, 5.578], [8.222, 4.952, 7.963], [5.248, 6.187, 5.481], [5.671, 1.026, 9.603], [1.017, 6.368, 7.957], [5.783, 4.693, 5.899], [9.318, 7.638, 8.586], [0.962, 9.708, 15.22], [10.314, 4.725, 11.462], [2.633, 9.708, 11.346], [3.187, 0.716, 11.492], [9.808, 0.88, 12.491], [8.778, 4.847, 6.416], [7.272, 10.286, 11.691], [7.301, 9.563, 6.956], [8.658, 9.953, 6.177], [0.352, 3.438, 12.342], [3.98, 4.126, 15.225], [10.303, 7.266, 7.341], [7.121, 2.198, 11.543], [10.142, 0.188, 8.272], [4.367, 7.405, 7.646], [7.937, 3.046, 10.436], [7.586, 9.566, 8.558], [0.325, 8.695, 6.688], [10.347, 1.604, 9.039], [0.586, 2.57, 6.413], [8.836, 4.242, 11.022], [6.732, 8.081, 6.553], [9.421, 9.723, 10.431], [4.227, 7.878, 10.288], [8.72, 9.383, 24.582], [5.221, 6.66, 24.781], [1.722, 8.134, 26.167], [6.89, 5.267, 22.896], [3.463, 1.739, 26.59], [10.467, 0.298, 25.06], [5.214, 4.131, 24.584], [10.468, 5.547, 25.068], [6.95, 9.375, 19.904], [5.223, 8.134, 26.171], [3.503, 5.299, 22.912], [1.716, 0.054, 20.943], [6.969, 0.296, 25.068], [0.149, 8.091, 22.342], [6.966, 1.736, 26.596], [7.006, 10.088, 22.824], [10.471, 9.43, 26.534], [1.719, 6.66, 24.779], [4.878, 2.747, 20.459], [8.566, 3.537, 22.488], [1.717, 1.41, 24.775], [10.321, 1.846, 19.006], [8.715, 2.883, 26.172], [1.693, 9.336, 22.512], [0.04, 2.784, 22.699], [7.894, 0.642, 18.143], [5.143, 9.379, 22.34], [4.792, 0.002, 20.839], [1.715, 2.882, 26.168], [6.974, 9.43, 26.544], [9.416, 10.023, 20.481], [5.548, 1.951, 14.735], [3.47, 6.99, 26.59], [5.601, 7.55, 21.547], [5.457, 2.936, 17.639], [5.256, 3.805, 22.531], [0.032, 1.465, 21.094], [10.155, 6.428, 21.32], [10.467, 1.735, 26.592], [3.468, 5.547, 25.066], [8.72, 6.66, 24.78], [3.338, 1.289, 21.204], [1.722, 3.971, 22.446], [8.718, 1.413, 24.778], [3.661, 7.619, 17.372], [3.229, 7.008, 19.332], [3.473, 9.432, 26.542], [10.472, 6.988, 26.595], [6.029, 7.044, 15.102], [8.814, 9.344, 22.405], [5.226, 9.381, 24.586], [5.219, 1.409, 24.782], [8.708, 2.141, 21.113], [8.722, 8.134, 26.168], [6.968, 5.546, 25.069], [0.055, 5.293, 22.952], [1.984, 6.619, 17.075], [3.468, 0.296, 25.065], [6.958, 4.178, 26.545], [1.725, 9.381, 24.581], [3.431, 0.08, 22.971], [5.215, 2.884, 26.17], [5.276, 5.147, 20.88], [10.403, 0.105, 22.884], [3.71, 6.48, 21.208], [8.709, 4.133, 24.587], [6.972, 6.986, 26.596], [1.715, 4.131, 24.585], [1.533, 5.759, 18.709], [10.46, 4.178, 26.541], [3.464, 4.181, 26.542], [3.247, 8.128, 22.22], [9.393, 2.394, 16.356], [8.3, 9.749, 18.981], [1.579, 1.427, 16.672], [3.499, 2.737, 22.655], [7.059, 6.437, 19.196], [0.348, 4.312, 17.851], [8.205, 3.639, 18.461], [7.978, 6.111, 16.124], [10.43, 9.986, 17.796], [2.724, 9.447, 17.429], [6.783, 2.667, 22.786], [4.974, 5.941, 13.12], [1.727, 2.659, 20.834], [10.08, 6.214, 12.092], [6.966, 6.19, 21.022], [3.639, 7.748, 15.263], [5.348, 8.696, 13.125], [4.607, 3.394, 12.658], [5.621, 8.465, 17.427], [8.313, 7.524, 21.637], [1.759, 5.505, 20.975], [4.257, 2.903, 18.796], [6.596, 6.92, 17.307], [8.369, 8.4, 17.918], [3.381, 1.433, 18.78], [5.194, 3.509, 14.23], [5.045, 5.991, 17.387], [1.281, 10.269, 16.77], [4.452, 7.433, 13.736], [3.155, 4.225, 18.64], [6.778, 4.468, 14.435], [9.651, 3.017, 17.888], [8.623, 5.028, 21.021], [0.038, 6.774, 19.443]]}, "structure_after_r2SCAN": {"cell_angstrom": [10.5, 10.5, 32.0], "elements": "O Si O O Si O O O Si O O O Si Si O O Si O O Si Si Si O O O O O O O Si Si O O Si O Si Si O Si O O O O O O O Si O O Si O Si O Si O Si O O O Si O O O Si O O Si Si O O O O O O Hf O O Hf O Hf O Hf O O Hf O O O O O O Hf O O Hf Hf O O Hf O Hf O O O O O O Hf Hf Hf O Hf O Hf Hf O Hf O O O O Hf O O O Hf Hf O O Hf O O O Hf O O Hf O O O Hf O O O O Tc O O O O O O O O O O O O Nb O O O O O O Tc Nb O O Tc O Tc Tc O O Tc O O", "tags": "1110100111100111100000000110110111001101000010001111101001101001000010112221222212112121221121211111221121111122211211221122122112221211122212211111111111111111111111111111111111", "positions_angstrom": [[2.832, 7.481, 12.563], [8.904, 10.115, 11.927], [6.004, 6.217, 9.285], [5.727, 4.44, 7.492], [7.093, 5.968, 14.624], [9.86, 3.636, 6.092], [4.069, 10.345, 7.83], [8.079, 7.584, 10.781], [0.564, 1.85, 12.008], [6.694, 3.745, 9.712], [7.829, 6.601, 13.355], [3.89, 1.062, 5.488], [5.192, 7.603, 6.276], [6.164, 0.904, 11.178], [0.835, 4.966, 10.24], [3.24, 5.708, 9.272], [1.658, 6.094, 9.42], [2.062, 2.992, 5.841], [9.553, 6.292, 6.25], [6.739, 4.906, 8.649], [4.602, 10.347, 6.285], [10.162, 10.208, 6.718], [0.714, 2.523, 8.028], [4.682, 3.587, 5.404], [3.867, 2.398, 7.747], [9.173, 8.767, 12.813], [2.089, 1.45, 12.462], [0.279, 1.008, 5.92], [8.838, 2.161, 9.394], [8.539, 8.643, 9.574], [3.622, 2.554, 6.127], [1.601, 7.509, 10.242], [4.744, 0.718, 11.977], [8.787, 7.276, 12.246], [6.201, 0.14, 6.453], [4.479, 6.776, 9.12], [2.815, 8.167, 11.074], [0.62, 1.603, 10.42], [4.22, 1.172, 8.772], [3.159, 1.31, 9.971], [7.399, 4.626, 5.516], [4.439, 8.884, 5.578], [8.222, 4.952, 7.963], [5.248, 6.187, 5.481], [5.671, 1.029, 9.594], [1.017, 6.368, 7.957], [5.783, 4.693, 5.899], [9.318, 7.638, 8.586], [0.239, 9.061, 15.504], [10.297, 4.728, 11.473], [2.62, 9.714, 11.355], [3.182, 0.723, 11.482], [9.81, 0.874, 12.49], [8.778, 4.847, 6.416], [7.265, 10.282, 11.688], [7.301, 9.563, 6.956], [8.658, 9.953, 6.177], [0.344, 3.441, 12.348], [3.813, 4.205, 14.89], [10.303, 7.266, 7.341], [7.114, 2.192, 11.538], [10.142, 0.188, 8.272], [4.367, 7.405, 7.646], [7.931, 3.035, 10.425], [7.586, 9.566, 8.558], [0.325, 8.695, 6.688], [10.347, 1.604, 9.039], [0.586, 2.57, 6.413], [8.834, 4.227, 11.013], [6.732, 8.081, 6.553], [9.416, 9.718, 10.433], [4.213, 7.89, 10.281], [8.165, 9.248, 24.526], [4.666, 6.525, 24.725], [1.167, 7.999, 26.111], [6.36, 5.162, 22.847], [2.908, 1.603, 26.535], [9.913, 0.162, 25.005], [4.659, 3.995, 24.529], [9.913, 5.411, 25.012], [6.442, 9.338, 19.68], [4.668, 7.998, 26.116], [2.952, 5.181, 22.861], [1.164, -0.062, 20.894], [6.414, 0.161, 25.012], [-0.408, 7.976, 22.322], [6.412, 1.6, 26.54], [6.445, 9.953, 22.771], [9.916, 9.294, 26.478], [1.164, 6.524, 24.723], [4.27, 2.646, 20.276], [8.044, 3.454, 22.416], [1.162, 1.275, 24.719], [9.815, 1.763, 18.902], [8.16, 2.747, 26.116], [1.131, 9.224, 22.457], [-0.504, 2.654, 22.646], [7.574, 0.48, 17.917], [4.58, 9.262, 22.283], [4.258, -0.103, 20.782], [1.16, 2.747, 26.112], [6.419, 9.294, 26.488], [8.84, 9.942, 20.463], [5.328, 1.981, 14.512], [2.915, 6.855, 26.535], [5.053, 7.453, 21.476], [4.737, 2.635, 17.434], [4.721, 3.691, 22.477], [-0.528, 1.356, 21.016], [9.624, 6.335, 21.261], [9.912, 1.6, 26.536], [2.914, 5.412, 25.01], [8.165, 6.525, 24.724], [2.782, 1.161, 21.135], [1.174, 3.847, 22.381], [8.163, 1.278, 24.723], [3.28, 7.347, 17.277], [2.785, 6.787, 19.245], [2.918, 9.297, 26.487], [9.917, 6.852, 26.539], [5.828, 6.916, 15.057], [8.264, 9.229, 22.348], [4.671, 9.245, 24.53], [4.664, 1.274, 24.726], [8.183, 2.106, 20.998], [8.167, 7.998, 26.113], [6.413, 5.41, 25.013], [-0.505, 5.161, 22.887], [1.511, 6.497, 16.995], [2.913, 0.161, 25.009], [6.403, 4.043, 26.49], [1.17, 9.246, 24.526], [2.872, -0.033, 22.912], [4.66, 2.749, 26.115], [4.748, 5.027, 20.837], [9.851, -0.004, 22.834], [3.177, 6.357, 21.158], [8.154, 3.997, 24.532], [6.418, 6.851, 26.541], [1.16, 3.996, 24.529], [1.006, 5.698, 18.642], [9.906, 4.043, 26.486], [2.909, 4.046, 26.487], [2.679, 8.023, 22.119], [8.96, 2.362, 16.245], [7.866, 9.62, 18.845], [0.966, 0.979, 16.493], [2.974, 2.618, 22.576], [6.578, 6.349, 19.157], [-0.282, 4.288, 17.87], [7.592, 3.434, 18.344], [7.715, 5.947, 16.129], [10.064, 9.704, 18.125], [2.328, 9.202, 17.411], [6.254, 2.567, 22.695], [4.966, 6.009, 12.913], [1.174, 2.549, 20.778], [10.029, 6.198, 12.134], [6.429, 6.091, 20.957], [3.363, 7.405, 15.184], [5.113, 8.764, 13.307], [4.543, 3.426, 12.359], [5.192, 8.282, 17.305], [7.772, 7.436, 21.557], [1.219, 5.381, 20.913], [3.594, 2.699, 18.64], [6.231, 6.776, 17.209], [7.922, 8.24, 17.814], [2.679, 1.255, 18.725], [5.051, 3.539, 13.961], [4.697, 5.789, 17.302], [0.758, 9.854, 16.878], [4.298, 7.364, 13.688], [2.542, 4.056, 18.461], [6.659, 4.434, 14.225], [9.097, 2.93, 17.809], [8.095, 4.944, 20.956], [-0.428, 6.775, 19.42]]}, "run_times": ["melt and quench of 2 cells with the learned potential PET-MAD, 64 runs (178 atoms): 2,289 to 5,426 s each on 4 vCPUs (AMD EPYC, Intel Xeon).", "r²SCAN relaxation, 127 runs (178 atoms): 216 to 880 s each on 16 vCPUs (AMD EPYC, Intel Xeon).", "HSE06 single point, 4 runs (178 atoms): 954 to 1,669 s each on 16 vCPUs (AMD EPYC, Intel Xeon)."]}